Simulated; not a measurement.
{"formula": "LiGdF4", "space_group": "I4_1/a", "property": "relaxed structure and ground state", "method": {"name": "PBE+D3", "program": "dft", "in_general": "The crystal is relaxed with density functional theory in a plane-wave PAW code, using PBE+D3, with spin. That is PBE, a GGA functional, with the D3(BJ) correction for dispersion forces. DFT starts from a learned potential's guess (PET-MAD or PET-OMat) where that lies near the starting structure, and from the starting structure too where the guess goes far. A few collinear magnetic orders are tried wherever a moment survives, and the relaxation keeps the starting symmetry unless such an order lowers it. All this is at 0 K, for perfectly ordered crystals, without zero-point energy, spin–orbit coupling or a Hubbard U."}, "structure": {"origin_choice": 2, "cell": {"a": 5.228, "c": 10.999}, "sites": [["Li", "4a", 0, 0.25, 0.125], ["Gd", "4b", 0, 0.25, 0.625], ["F", "16f", 0.1616, 0.0277, 0.7946]], "relaxed_in": "PBE+D3", "starting_structure": "a calculated one, made by putting other elements into a structure from the Materials Project or the Crystallography Open Database and relaxing it with the learned potential PET-OMat", "before_relaxation": {"space_group": "I4_1/a", "origin_choice": 2, "cell": {"a": 5.285, "c": 11.048}, "sites": [["Li", "4a", 0, 0.25, 0.125], ["Gd", "4b", 0, 0.25, 0.625], ["F", "16f", 0.1624, 0.0298, 0.7948]]}}, "values": {"volume_Å3_per_atom": 12.53, "density_g_per_cm3": 5.31, "formation_energy_eV_per_atom": -3.748, "band_gap_eV": 4.76, "least_direct_gap_eV": 4.76, "magnetic_order": "antiferromagnetic", "net_spin_moment_μB_per_formula_unit": 0.0, "largest_atomic_spin_moment_μB": 6.82}, "notes_on_the_results": {"notes": ["Relaxed LiGdF₄: space group I4_1/a, 12 atoms in the primitive cell, 12.53 Å³ per atom, 5.31 g/cm³", "Neighbours: Li has 4 F at 1.90 Å [LiF₄ tetrahedron, angles 103 to 124°]. Gd has 8 F (4 at 2.29 and 4 at 2.35 Å) [GdF₈ triangular dodecahedron]. F has 1 Li at 1.90 Å and 2 Gd at 2.29 and 2.35 Å. The shortest Li–Gd distance is 3.70 Å, Li–Li 3.79 Å and Gd–Gd 3.79 Å.", "Formation energy: −3.748 eV per atom, from bcc Li (space group Im-3m), hcp Gd (space group P6_3/mmc, antiferromagnetic in PBE+D3, unlike the real metal) and F₂ molecules.", "Magnetism: antiferromagnetic, with no net moment. Spins are opposed in all of the Gd–Gd pairs at 3.79 Å and in none at 5.23 Å. The spins form alternating (001) layers, 2.7 Å apart. The moments within atomic spheres, whose radii are about 0.4 of each atom's shortest bond and so grow with it, are Gd ±6.82 μB.", "This is the lowest state found from six collinear starts. On the structure relaxed from parallel spins, rougher runs with fewer k-points give the states these energies in meV per Gd, by the share of Gd–Gd pairs that are opposed: this order (all at 3.79 Å and none at 5.23 Å), −0.7; 3/4 at 3.79 Å and half at 5.23 Å, −0.5; half at 3.79 Å and none at 5.23 Å, −0.4; half at 3.79 Å and all at 5.23 Å, −0.4; parallel, 0. With the full k-points, and relaxed only where that promised a gain, this state lies 0.7 meV per Gd below parallel spins. This order promised next to none, so its structure is the one to which the parallel start relaxed. The list leaves out further states, from −0.2 up.", "Band gap (PBE+D3): 4.76 eV, direct, at a point near k = (0.23, 0.3, 1). The conduction bands are as low at the zone-boundary point k = (0.5, 0.5, 0), to within 0.01 eV. Here k is in the reciprocal axes of the conventional cell."]}, "run_times": {"this_calculation": ["PBE+D3 single point, 10 runs (spin-polarised): from 4 s (12 atoms, 36 k-points, light settings) to 22 s (24 atoms, 32 k-points, light settings) on 4 vCPUs, summing to 1.8 min.", "PBE+D3 relaxation (12 atoms, 75 k-points, spin-polarised, 6 steps): 14 s on 4 vCPUs (Intel Xeon).", "PBE+D3 single point with band energies (12 atoms, 245 k-points, bands at 82 k-points, spin-polarised): 14 s on 16 vCPUs (AMD EPYC).", "PBE+D3 single point with band energies (12 atoms, 245 k-points, bands at 26 k-points, spin-polarised): 37 s on 4 vCPUs (Intel Xeon).", "s-dftd3, D3 dispersion energies at several volumes (12 atoms): 1 s on 4 vCPUs (AMD EPYC).", "Together these used 14 vCPU-minutes."]}}